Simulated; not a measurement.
{"formula": "Y2Cu3Zn4Al", "space_group": "P-4m2", "property": "Bader charges", "method": {"name": "r²SCAN, with Bader's analysis of the density", "program": "our DFT code", "known_error": "In our tests on over 100 crystals, our DFT code's and VASP's mean charges of an element differed by 0.01 e in the median, and by about 0.3 e at most, in perchlorates, where our DFT code's match a calculation with all the electrons."}, "notes": ["Sites are numbered by element in the order of the structure's list, and are given only where an element's atoms differ by 0.05 e or more.", "A Bader charge is not an oxidation state: in a salt it's usually smaller, and in an alloy it also counts how the atoms share the space.", "Our own script averages the atoms' charges, and gives any maximum of the density on a bond between two like atoms of a non-metal or metalloid to those atoms.", "Electrons between the atoms, as in an electride, count as an atom's unless the density has a maximum there."], "values": {"mean_charges_e": {"Y": 1.73, "Cu": -0.71, "Zn": -0.59, "Al": 1.03}, "charges_of_unlike_sites_e": {"Cu1": -0.59, "Cu2": -0.77, "Zn1": -0.15, "Zn2": -0.16, "Zn3": -1.03}, "mean_basin_volumes_Å3": {"Y": 16.0, "Cu": 17.6, "Zn": 18.2, "Al": 12.1}}, "structure": {"cell": {"a": 3.977, "c": 10.744}, "sites": [["Y", "2g", 0, 0.5, 0.2541], ["Cu", "1a", 0, 0, 0], ["Cu", "2g", 0, 0.5, 0.6357], ["Zn", "1c", 0.5, 0.5, 0.5], ["Zn", "1d", 0, 0, 0.5], ["Zn", "2g", 0, 0.5, 0.8583], ["Al", "1b", 0.5, 0.5, 0]], "relaxed_in": "r²SCAN", "starting_structure": "a calculated one from the Alexandria database"}, "ground_state": {"method": "r²SCAN", "program": "our DFT code", "energy_above_hull_meV_per_atom": 77, "magnetic_order": "none"}, "run_times": {"this_property": ["Our DFT code, r²SCAN single point with Bader charges (10 atoms, 486 k-points): 40 s on 4 vCPUs (AMD EPYC)."]}}